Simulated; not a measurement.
{"step": "H in the O vacancy → the vacancy + H on a nearby anion, in a cell of charge +1", "site": "a vacancy of O", "place": "2.5 Å into the amorphous Al₂O₃ from interface 1, the upper cation-terminated (001) face of GaAs under Al₂O₃", "stack": "Al₂O₃ on Ga-terminated GaAs(001)", "series": ["the step H in the O vacancy → the vacancy + H on a nearby anion, in a cell of charge +1, at the O vacancy of amorphous Al₂O₃ in a stack of Al₂O₃ on Ga-terminated GaAs(001), by its depth at interface 1, the upper cation-terminated (001) face of GaAs under Al₂O₃"], "model": "The clean cell has 257 atoms and is 11.3 × 11.3 Å in the plane. It repeats 18 Å of GaAs and 13 Å of amorphous Al₂O₃, with no vacuum. The cell is a periodic stack of 18 Å of GaAs(001), at its own r²SCAN lattice in the plane, and 13 Å of amorphous Al₂O₃, of about 3.2 g/cm³. The channel's two faces have 31 Ga–O and 2 Ga–H bonds. The film has just enough oxygen to close every shell. The learned potentials NEP89 and PET-MAD melted the film and cooled it over about 140 ps, with restraints that kept the faces' chosen bonds, the layers and a small dipole, and kept it from crystallising. It was chosen from several such quenches for a clean gap and a weak field in the channel, in r²SCAN. r²SCAN made and undid 24 defects in it, to let it settle, and relaxed its atoms and its period. A real interface has many local structures, and this is only one model.", "method": "Plane-wave PAW DFT in our DFT code, with waves that fade out about a cutoff of 510 eV and end at 561, the one k-point (¼, ¼, ¼) and 0.01 eV of Gaussian smearing. A model of springs sketched routes for this step, with its possible partners and the sides from which they meet. A learned potential followed those, and proposed 4 routes. The meta-GGA r²SCAN took a single point at each one's top, and relaxed the ends of the lowest 3, with all atoms free in a fixed lattice. It ran a climbing-image nudged elastic band of five inner images on 1 of them. The screened hybrid HSE06 then relaxed that route's ends and band again. The values in the double range-separated hybrid HISS are single points on HSE06's structures. A charge's periodic images are removed by this study's own solution of Komsa and Pasquarello's model for layered dielectrics. A band edge is the bulk's in the same functional, lined up by the potential in its layer. Every functional's start, top and end were solved with a search for lower electronic states. This is one step at one site of one model, and another mechanism can be lower. The energies have no vibrations, tunnelling or temperature.", "known_errors": "Against 10 measured activation energies of H₂'s reaction with dangling bonds and of the H's loss, with zero-point terms, HSE06 was 0.35 eV off on average (16% of their size). That missed our marks, but beat predicting no change between like cases. The others' mean misses were: HISS 0.36 eV (17%), r²SCAN 0.39 eV (18%). At the Si and Ge of a channel, its barriers counted from H₂ in the gas were on average 0.33 eV too low (21%), and its energies to free an H atom 0.48 eV too high (18%). Some of the measured barriers count from H₂ dissolved in the oxide, which could move that first error by 0.1 eV (6%) either way. Those are all in Si, SiGe, SiC or SiO₂, and no other material's, passivant's or step's energy was checked. In 162 cases drawn at random, a wider search from another seed found a top over 0.1 eV lower in r²SCAN for 11, by up to 1.05 eV (65% of its barrier). In 124 cases, VASP's r²SCAN barrier on the same structures differed by 0.01 eV on average (0.9%).", "notes": ["In r²SCAN an atom over 5 Å away moves by over 0.4 Å between the ends, so the energies may include a change in the stack itself.", "The two paths differ in whether O208–Al240 and Al201–O251 change, so some of the functionals' spread may come from that."], "conventions": "The reaction energy is the end's less the start's. Each is this route's own local minimum, with the reactants or the products side by side, and their lowest form can lie well under it. Atoms keep their numbers in the clean stack, but for added ones and the site's own H, which follow those, and z runs across the layers. Each near atom is given in one periodic image, so a bond may cross the cell's edge. An IAO charge is an atom's charge in our DFT code's intrinsic atomic orbitals. This thin cell's gap is wider than the bulk's, so it can hold a carrier on atoms that it would leave in a thick layer.", "bonds_in_HSE06": {"broken": ["Ga100–O222", "Al181–O211", "O189–Al192", "Al192–O255", "O208–Al240", "Al226–H258"], "formed": ["O182–Al213", "O189–H258"]}, "barrier_eV": {"HSE06": 1.93, "HISS": 2.06, "r²SCAN": 1.99}, "reverse_barrier_eV": {"HSE06": 0.21, "HISS": 0.26, "r²SCAN": 0.11}, "reaction_energy_eV": {"HSE06": 1.72, "HISS": 1.8, "r²SCAN": 1.88}, "agreement_of_the_functionals": {"spread_of_the_barrier": "0.13 eV, or 7% of HSE06's barrier", "all_give_the_reaction_energy_one_sign": true}, "paths": {"HSE06": {"distance_along_it_angstrom": [0.0, 0.62, 1.23, 1.86, 2.48, 2.81, 3.2], "uncorrected_energy_eV": [0.0, 0.04, 0.34, 1.09, 1.96, 1.79, 1.75], "lengths_angstrom": {"Ga100–O222": [2.14, 2.48, 2.62, 2.65, 2.64, 2.63, 2.7], "Al181–O211": [2.21, 2.5, 2.58, 2.6, 2.62, 2.64, 2.7], "O182–Al213": [2.6, 2.55, 2.45, 2.4, 2.38, 2.35, 2.26], "O189–Al192": [1.91, 1.91, 2.02, 2.31, 2.45, 2.56, 2.6], "O189–H258": [2.44, 2.41, 2.18, 1.83, 1.23, 1.01, 0.99], "Al192–O255": [2.02, 2.1, 2.19, 2.22, 2.24, 2.28, 2.42], "Al192–H258": [1.83, 1.8, 1.69, 1.66, 1.81, 1.96, 2.04], "O208–Al240": [2.05, 2.06, 2.26, 2.31, 2.22, 2.21, 2.37], "Al226–H258": [1.61, 1.61, 1.57, 1.58, 1.85, 2.05, 2.14]}}, "r²SCAN": {"distance_along_it_angstrom": [0.0, 0.46, 0.94, 1.54, 2.09, 2.58, 3.13], "uncorrected_energy_eV": [0.0, 0.03, 0.12, 0.64, 1.4, 2.02, 1.91], "lengths_angstrom": {"Ga100–O222": [2.15, 2.38, 2.63, 2.68, 2.68, 2.67, 2.75], "Al181–O211": [2.17, 2.4, 2.55, 2.6, 2.62, 2.63, 2.72], "O182–Al213": [2.6, 2.57, 2.49, 2.42, 2.38, 2.37, 2.26], "O189–Al192": [1.91, 1.91, 1.94, 2.16, 2.4, 2.48, 2.61], "O189–H258": [2.44, 2.42, 2.33, 2.05, 1.7, 1.22, 1.01], "Al192–O255": [2.01, 2.06, 2.14, 2.2, 2.23, 2.25, 2.41], "Al192–H258": [1.83, 1.8, 1.75, 1.66, 1.69, 1.82, 2.0], "Al201–O251": [2.21, 2.33, 2.43, 2.44, 2.44, 2.45, 2.51], "Al226–H258": [1.6, 1.6, 1.59, 1.55, 1.61, 1.86, 2.09]}}}, "hydrogen's_vibrations_in_r²SCAN": {"moving_atoms_with_all_others_held": ["H258"], "harmonic_modes_per_cm": {"start": [817, 996, 1936], "top": ["926i", 927, 1597], "end": [675, 1269, 2561]}, "zero_point_energy_to_add_eV": {"barrier": {"H": -0.076, "D": -0.054}, "reverse_barrier": {"H": -0.123, "D": -0.087}, "reaction_energy": {"H": 0.047, "D": 0.033}}}, "rates": {"about": "Estimates as (kT/h) exp(−barrier/kT), with any zero-point term above, and with no entropy or tunnelling. They are for atoms that already lie as at that end, so the supply of a reactant isn't in them. A barrier under 0.15 eV has none, nor has a path with no top between its ends, or an end that is held or that lies over a dip. The isotope ratio is from the harmonic partition functions of the modes above. An error of 0.1 eV is a factor of 18 at 125 °C, and of 6 at 400 °C.", "forward at 125 °C": {"log10_per_second": {"HSE06": -10.5, "HISS": -12.2, "r²SCAN": -11.3}, "spread_in_decades": 1.7, "rate_over_that_with_D_for_every_moving_H": 2.0}, "forward at 400 °C": {"log10_per_second": {"HSE06": -0.7, "HISS": -1.7, "r²SCAN": -1.2}, "spread_in_decades": 1.0, "rate_over_that_with_D_for_every_moving_H": 1.7}}, "electrons_in_HSE06": {"gap of GaAs, eV": 1.25, "start": {"iao_charges": {"H258": -0.24, "Al226": 1.23, "Al192": 1.23, "Al167": 1.35, "O189": -0.91}}, "top": {"iao_charges": {"H258": 0.13, "Al226": 0.98, "Al192": 1.12, "Al167": 1.35, "O189": -0.88}, "localised orbitals over the valence edge of GaAs": [{"eV": -1.78, "spin": "both", "filling": 1.0, "largest_shares": {"H258": 0.16, "O189": 0.13, "Al226": 0.1, "Al192": 0.06}}]}, "end": {"iao_charges": {"H258": 0.3, "Al226": 0.88, "Al192": 1.0, "Al167": 1.34, "O189": -0.79}}}, "ends_in_HSE06": {"start": [{"atom": "H258", "bonds_angstrom": {"Al226": 1.607, "Al192": 1.829}, "bond_angles_degrees": [126.0]}, {"atom": "Al226", "bonds_angstrom": {"H258": 1.607, "O134": 1.751, "O218": 1.757, "O160": 1.758}, "bond_angles_degrees": [98.7, 100.5, 106.8, 112.6, 115.9, 122.2]}, {"atom": "Al192", "bonds_angstrom": {"H258": 1.829, "O135": 1.866, "O189": 1.91, "O110": 1.959, "O111": 1.97, "O255": 2.019}}, {"atom": "Al167", "bonds_angstrom": {"O114": 1.739, "O163": 1.776, "O111": 1.808, "O152": 1.863}, "bond_angles_degrees": [83.5, 96.6, 102.8, 115.0, 118.3, 133.7]}, {"atom": "O189", "bonds_angstrom": {"Al210": 1.832, "Al240": 1.88, "Al192": 1.91}, "bond_angles_degrees": [93.9, 98.5, 156.0]}], "end": [{"atom": "H258", "bonds_angstrom": {"O189": 0.992}}, {"atom": "Al226", "bonds_angstrom": {"O134": 1.77, "O160": 1.817, "O218": 1.832}, "bond_angles_degrees": [92.0, 108.6, 110.8]}, {"atom": "Al192", "bonds_angstrom": {"O110": 1.845, "O135": 1.869, "O111": 1.92}, "bond_angles_degrees": [100.2, 114.8, 116.9]}, {"atom": "Al167", "bonds_angstrom": {"O114": 1.739, "O163": 1.772, "O111": 1.85, "O152": 1.865}, "bond_angles_degrees": [83.5, 98.4, 101.9, 116.4, 118.1, 130.9]}, {"atom": "O189", "bonds_angstrom": {"H258": 0.992, "Al240": 1.817, "Al210": 1.828}, "bond_angles_degrees": [114.7, 122.1, 122.1]}]}, "near_atoms_in_HSE06_angstrom": {"start": {"H258": [0.29, -1.11, -0.86], "O189": [-0.27, 0.99, 0.24], "Al192": [0.98, 0.55, -1.14], "Al226": [0.51, -2.02, 0.45], "O111": [-0.57, 0.63, -2.36], "O218": [-1.06, -2.22, 1.21], "Al210": [-1.91, 1.06, 1.05], "O135": [1.42, 2.36, -0.97], "Al167": [-2.12, -0.09, -1.77], "Al240": [0.05, 2.84, 0.11], "O160": [1.74, -1.45, 1.57], "O255": [2.64, 0.44, 0.0], "O163": [-2.94, 0.83, -0.49], "O152": [-2.59, -1.78, -1.15], "O110": [2.31, -0.34, -2.26], "O134": [1.39, -3.37, -0.25], "O138": [-1.2, 1.61, 2.67], "Al170": [-2.08, -2.99, -0.04], "O208": [-1.91, 2.93, 0.71], "O154": [0.56, 3.43, 1.71], "Al150": [3.03, 2.49, -0.23], "Al181": [3.88, -0.24, -1.2], "O108": [0.76, -2.95, -3.06], "O182": [4.17, 0.19, 2.37], "O211": [4.53, 1.86, -1.01], "Al213": [-4.64, -0.37, 2.19], "O222": [1.83, -5.56, -2.08], "Ga100": [2.15, 4.35, -3.65]}, "top, those over 0.1 Å from the start": {"H258": [0.0, 0.0, 0.0], "O189": [-0.53, 1.07, 0.32], "Al192": [1.11, 0.41, -1.37], "Al226": [0.54, -1.73, 0.35], "Al210": [-2.15, 1.15, 1.12], "O135": [1.42, 2.16, -0.92], "O160": [1.85, -1.48, 1.56], "O255": [2.9, 0.4, -0.02], "O110": [2.42, -0.48, -2.32], "O134": [1.33, -3.14, -0.35], "O138": [-1.31, 1.64, 2.72], "O208": [-2.04, 3.0, 0.79], "Al150": [3.09, 2.4, -0.24], "Al181": [3.94, -0.48, -1.18], "O182": [4.29, 0.16, 2.39], "O211": [4.66, 2.03, -1.01], "O222": [1.61, -5.55, -1.92], "Ga100": [2.25, 4.14, -3.87]}, "end, those over 0.1 Å from the start": {"H258": [-0.11, 0.33, 0.24], "O189": [-0.63, 1.17, 0.36], "Al192": [1.08, 0.32, -1.42], "Al226": [0.57, -1.7, 0.29], "O218": [-1.01, -2.09, 1.15], "Al210": [-2.27, 1.2, 1.16], "O135": [1.43, 2.07, -0.88], "O160": [1.87, -1.5, 1.54], "O255": [3.03, 0.39, 0.01], "O163": [-3.04, 0.83, -0.5], "O110": [2.46, -0.5, -2.33], "O134": [1.32, -3.16, -0.35], "O138": [-1.35, 1.65, 2.73], "O208": [-2.12, 3.03, 0.83], "Al150": [3.12, 2.34, -0.23], "Al181": [3.95, -0.54, -1.18], "O182": [4.35, 0.14, 2.41], "O211": [4.69, 2.06, -1.02], "Al213": [-4.79, -0.37, 2.2], "O222": [1.54, -5.59, -1.88], "Ga100": [2.26, 4.11, -3.9]}}, "run_times": ["r²SCAN relaxation in our DFT code (257 atoms): 99 s on 16 vCPUs (AMD EPYC).", "r²SCAN single point with a search for lower states in our DFT code (257 atoms): 109 s on 32 vCPUs (AMD EPYC).", "sketches of the reaction's routes from a model of springs: 4 s on 2 vCPUs (AMD EPYC).", "searches for saddles and their ends with a learned potential, and not DFT (257 atoms): 96 s on one shared H100.", "r²SCAN single point in our DFT code, 4 runs (257 atoms): 68 to 218 s each on 16 vCPUs (AMD EPYC, Intel Xeon).", "r²SCAN relaxation of a reaction's end in our DFT code, 6 runs (257 atoms): 118 to 384 s each on 16 vCPUs (AMD EPYC, Intel Xeon).", "r²SCAN elastic band in our DFT code (257 atoms): 886 s on 32 vCPUs (Intel Xeon).", "r²SCAN single point with a search for lower states in our DFT code, 3 runs (257 atoms): 17 to 19 s each on one H100.", "HSE06 relaxation in our DFT code (257 atoms): 25 s on one H200.", "HSE06 single point with a search for lower states in our DFT code (257 atoms): 46 s on one H200.", "HSE06 relaxation of a reaction's end in our DFT code (257 atoms): 28 s on one H100.", "HSE06 relaxation of a reaction's end in our DFT code (257 atoms): 360 s on 32 vCPUs (AMD EPYC).", "HSE06 elastic band in our DFT code (257 atoms): 112 s on one H100.", "HSE06 single point with a search for lower states in our DFT code, 3 runs (257 atoms): 49 to 59 s each on one H100.", "HISS single point with a search for lower states in our DFT code, 2 runs (257 atoms): 68 to 84 s each on one H100.", "HISS single point with a search for lower states in our DFT code (257 atoms): 120 s on one H200.", "HISS single point with a search for lower states in our DFT code (257 atoms): 2,750 s on 32 vCPUs (Intel Xeon).", "r²SCAN displacements of hydrogen in our DFT code, 3 runs (257 atoms): 270 to 751 s each on 16 vCPUs (AMD EPYC, Intel Xeon)."]}